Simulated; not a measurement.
{"property": "capture of carriers at a defect's level", "host": "silicon", "formula": "Si", "space_group": "Fd-3m", "defect": "S on a site of Si next to an interstitial Ni", "symbol": "S_Si–Ni_i", "level": "(+1/0)", "series": ["Capture at the levels of S_Si–Ni_i in silicon", "Capture at the (+1/0) level of S_Si in silicon, alone and with a neighbouring defect", "Capture at the (+1/0) level of Ni_i in silicon, alone and with a neighbouring defect"], "method": "Every value is calculated by DFT, and not measured, in our plane-wave PAW DFT code. Each is under its method's name: the screened hybrid HSE06; DD-r²SCAN, which is r²SCAN with a share of 1/ε∞ = 0.089 of unscreened exact exchange; the middle-range hybrid HISS; or plain r²SCAN, whose gap is too narrow. The cell has 216 sites, on r²SCAN's lattice, with a shifted 2×2×2 k-mesh and smooth cutoffs centred on 360 eV (HSE06 and HISS) and 480 eV (DD-r²SCAN and r²SCAN). Each charge's start came from a search of many sites, shapes and spins in r²SCAN and HSE06, on an earlier build. HSE06 relaxed those starts. To find two states that a downhill path joins, one charge's structure is then given the other charge and relaxed. Each method relaxed both states at those spins, and followed each along the line through the minima, with closed shells kept unpolarised. Lower electronic states were searched for at both minima's structures, and not at the other points. The points take a looser SCF tolerance than the default, which moved a test's energy by under 0.2 meV. Where the carrier leaves its orbital on the defect, the difference of the two curves is extended as a straight line. Levels have Kumagai and Oba's correction (Phys. Rev. B 89, 195205), and count from that method's own band edges. Cross-sections follow Alkauskas, Yan and Van de Walle (Phys. Rev. B 90, 075202), on each method's anharmonic curves. All take HSE06's electron–phonon coupling with the bands within 26 meV of the edge, uncorrected for the cell's charge, and a point charge's Sommerfeld factor at HSE06's harmonic mean mass. That analysis is by our own code. There is no spin–orbit coupling, dispersion term, vibrational entropy or narrowing of the gap by vibrations.", "lab_check": {"result": "This kind missed most of the marks that were set before it was compared with measurements. Only its levels passed. The figures are HSE06's, mostly for Si, Ge and GaN, and no gate oxide or silicon nitride was checked.", "levels": "Passed in HSE06 and DD-r²SCAN, and missed in the other two. 55 of 57 were found, and missed by 0.13 eV on average (10% of the gap), and by up to 0.67. DD-r²SCAN's missed by 0.13, HISS's by 0.18 and r²SCAN's by 0.28. Differences within a host missed by 0.14 eV, which is 90% of their mean size, though those over 0.2 eV had the right sign in 93% of pairs. The only three in oxides (Ga₂O₃ and ZnO) were all about 0.4 eV too shallow (34 to 71% of their depth). HSE06's gaps of GaN and AlN are 8% too narrow, and the other hybrids' 5 to 16% too wide. Oxides' gaps may be further off.", "relaxation_energies": "Missed. 20 were too large by 0.17 eV on average (53% of the measured mean), as an offset and not a factor, and the other hybrids' were larger still. In GaN about 0.07 eV of that comes from how the measured ones are defined. Changes within a host were good to 28%, and those over 0.1 eV had the right sign in 96% of pairs. Ten phonon energies were 37% too low, largely as they leave out the ions beyond the cell.", "light": "Missed. All 16 energies were too low, by 0.45 eV on average (17%; DD-r²SCAN's missed by 12% and HISS's by 11%) and by up to 1.3 in ZnO, though changes over 0.2 eV within a host all had the right sign. Ten widths in GaN were within 11% on average, but their order was unreliable.", "cross_sections": "Missed badly. 30 of 44 got a value. The 16 that release under three times their relaxation energy were off by a median factor of 10, and by up to 10⁵. The other 14 were off by a median factor of about 6,000, and by up to 10¹⁰ or more, nearly all too low, as were all 7 at attractive centres.", "barriers": "Missed. The cross-sections' own had a value for only 11, which missed by 0.02 eV on average, or as much as their size. Of the 16 classical barriers on the curves, 8 were under 0.1 eV, and the rest were 0.12 to 2.3 eV. So a high barrier or a small cross-section here doesn't show that the real capture is slow."}, "known_error": "A random sample, of 69 levels of 25 defects, was repeated in HSE06 in a cell about twice as large, at one k-point. In gaps over 2 eV the levels moved by 0.3% of the gap on average, the relaxation energies by 1.5% of their mean and the barriers by 5% of theirs. In narrower gaps those were 1.3%, 7% and 27%, the last mostly in a few cases. Cross-sections typically moved under twofold, but at worst by over 10⁵ (in Ge). By the later, fuller set of those repeats, about one in nine distances between the minima, and one in seven Huang–Rhys factors, moved by 10% or more. Searching 26 crossings in all coordinates changed their barriers by about 20% of their mean, and lowered 5 by over 0.1 eV. In a small cell, VASP's HSE06 repeated 172 sums of the two relaxation energies to 0.3% of their mean in the wider gaps, and to 0.5% in the narrower. In one more it ended in another electronic state, and was 55% higher. A barrier that rests on an extended curve is rough. Searching 61 defects again, with three times the random moves, found a lower state at 7 of their 183 stable charges (4%).", "definitions": "Q is the mass-weighted distance along the straight line from the higher charge's minimum (x = 0) to the lower's (x = 1). A charge's relaxation energy is its energy at the other's structure above its own minimum. Its phonon energy is from the cell's curvature along Q about that minimum, and its Huang–Rhys factor counts the phonons in its relaxation. A barrier on the curves is the least classical energy at which the two states meet, with the carrier at its band's edge. Tunnelling or a crossing off the line can make a real activation energy far lower, and a repulsive centre's field adds to it. Marcus's is (released − λ)²/4λ, for the mean relaxation energy λ, where the two are within twofold. A capture is inverted if it releases more than the final charge's relaxation energy. Light's energies are vertical ones, between the level and that band's edge. They're given where they lie in the gap and both charges keep the carrier on the defect, and don't show that it glows. A width is at half height, for a Gaussian. It takes one vibration along the line for all those in the cell, and so is narrower than they would give wherever soft and stiff ones both take part. A cross-section is for direct capture by many phonons alone, into one final structure, and is the coefficient over √(3kT/m), with the density-of-states mass. It leaves out capture through excited or hydrogen-like states, other vibrations, Auger capture and light, so a real one can be far larger. The carrier is taken to be in its band, though many oxides trap holes by themselves. A host's atom between the sites, with an empty site beside it, has sometimes just swung aside by about 1 Å, with its bonds whole. A small v is a vacancy.", "notes_with_values_in_HSE06_unless_they_name_another_method": ["Some of these results are doubtful; see the notes after them."], "band_gap_eV": {"HSE06": 1.14, "DD-r²SCAN": 1.15, "HISS": 1.42, "r²SCAN": 0.77}, "level_above_valence_band_eV": {"HSE06": 0.51, "DD-r²SCAN": 0.46, "HISS": 0.78, "r²SCAN": 0.23}, "distance_between_the_minima_u½Å": {"HSE06": 2.77, "DD-r²SCAN": 2.72, "HISS": 2.79, "r²SCAN": 2.62}, "longest_move_of_an_atom_Å": {"HSE06": 0.26, "DD-r²SCAN": 0.24, "HISS": 0.28, "r²SCAN": 0.22}, "states": [{"charge": 1, "net_spin_μB": 1, "structure_in_HSE06": "One S lies between the sites, with 1 Ni at 2.16 Å and 3 Si at 2.26 to 2.37 Å. One Ni lies between the sites, with 1 S at 2.16 Å and 6 Si at 2.31 to 2.88 Å. A 4-fold site of Si is empty, 1.03 Å from the S and 1.48 Å from the Ni. Those two atoms are 2.16 Å apart.", "relaxation_energy_eV": {"HSE06": 0.2, "DD-r²SCAN": 0.19, "HISS": 0.25, "r²SCAN": 0.16}, "phonon_energy_meV": {"HSE06": 14, "DD-r²SCAN": 13, "HISS": 15, "r²SCAN": 13}, "Huang_Rhys_factor": {"HSE06": 15.0, "DD-r²SCAN": 14.0, "HISS": 17.0, "r²SCAN": 12.0}}, {"charge": 0, "net_spin_μB": 0, "structure_in_HSE06": "One S lies between the sites, with 1 Ni at 2.15 Å and 3 Si at 2.22 to 2.37 Å. One Ni lies between the sites, with 1 S at 2.15 Å and 5 Si at 2.27 to 2.62 Å. A 4-fold site of Si is empty, 1.21 Å from the S and 1.44 Å from the Ni. Those two atoms are 2.15 Å apart.", "relaxation_energy_eV": {"HSE06": 0.22, "DD-r²SCAN": 0.21, "HISS": 0.28, "r²SCAN": 0.18}, "phonon_energy_meV": {"HSE06": 17, "DD-r²SCAN": 17, "HISS": 20, "r²SCAN": 16}, "Huang_Rhys_factor": {"HSE06": 13.0, "DD-r²SCAN": 12.0, "HISS": 14.0, "r²SCAN": 11.0}}], "electron_capture": {"reaction": "S_Si–Ni_i(+1) + e⁻ → S_Si–Ni_i(0)", "centre": "attractive", "energy_released_eV": {"HSE06": 0.63, "DD-r²SCAN": 0.68, "HISS": 0.64, "r²SCAN": 0.54}, "barrier_rests_on_an_extended_curve_in": "HSE06, DD-r²SCAN, HISS and r²SCAN", "barrier_on_the_curves_eV": {"HSE06": "0.2 to 0.3, by where the extension begins", "DD-r²SCAN": "0.2 to 0.4, by where the extension begins", "HISS": 0.18, "r²SCAN": "0.1 to 0.6, by where the extension begins"}, "Marcus's_barrier_eV": {"HSE06": 0.21, "DD-r²SCAN": 0.3, "HISS": 0.13, "r²SCAN": 0.2}, "emitted_light_eV": {"HSE06": 0.41, "DD-r²SCAN": 0.48, "HISS": 0.36, "r²SCAN": 0.36}, "its_width_at_0_K_eV": {"HSE06": 0.13, "DD-r²SCAN": 0.12, "HISS": 0.15, "r²SCAN": 0.11}, "absorbed_light_that_frees_the_carrier_eV": {"HSE06": 0.84, "DD-r²SCAN": 0.87, "HISS": 0.89, "r²SCAN": 0.7}, "doubts_on_the_cross_section": "An attractive centre often captures much faster through its hydrogen-like states.", "direct_multiphonon_cross_section_at_300_K_cm²": {"HISS": 4.2e-16}, "in_HSE06": {"coupling_eV_per_u½Å": 0.01, "coupling_taken_at": "S_Si–Ni_i(0)", "Sommerfeld_factor_at_300_K": 7.4}}, "hole_capture": {"reaction": "S_Si–Ni_i(0) + h⁺ → S_Si–Ni_i(+1)", "centre": "neutral", "energy_released_eV": {"HSE06": 0.51, "DD-r²SCAN": 0.46, "HISS": 0.78, "r²SCAN": 0.23}, "barrier_rests_on_an_extended_curve_in": "HSE06, DD-r²SCAN, HISS and r²SCAN", "barrier_on_the_curves_eV": {"HSE06": 0.19, "DD-r²SCAN": 0.18, "HISS": 0.88, "r²SCAN": 0.01}, "Marcus's_barrier_eV": {"HSE06": 0.1, "DD-r²SCAN": 0.09, "HISS": 0.25, "r²SCAN": 0.01}, "emitted_light_eV": {"HSE06": 0.3, "DD-r²SCAN": 0.28, "HISS": 0.53, "r²SCAN": 0.08}, "its_width_at_0_K_eV": {"HSE06": 0.13, "DD-r²SCAN": 0.12, "HISS": 0.15}, "absorbed_light_that_frees_the_carrier_eV": {"HSE06": 0.73, "DD-r²SCAN": 0.67, "HISS": 1.06, "r²SCAN": 0.41}, "doubts_on_the_cross_section": "With the coupling at S_Si–Ni_i(0) instead, HSE06 gives 1.3e-16 cm².", "direct_multiphonon_cross_section_at_300_K_cm²": {"HSE06": 5.5e-18, "DD-r²SCAN": 8.5e-18, "HISS": 1.4e-22, "r²SCAN": 6.7e-16}, "its_range_among_the_hybrids_in_decades": 4.8, "in_HSE06": {"coupling_eV_per_u½Å": 0.0028, "coupling_taken_at": "S_Si–Ni_i(+1)", "Sommerfeld_factor_at_300_K": 1.0, "coefficient_at_300_K_cm³_per_s": 8.5e-11, "cross_section_cm²": {"150 K": 4.7e-19, "450 K": 2e-17}, "its_activation_energy_near_300_K_eV": 0.09}}, "agreement_between_methods": {"the_level_lies": {"in the gap's lower half": "HSE06, DD-r²SCAN and r²SCAN", "in the gap's upper half": "HISS"}, "the_electron's_capture_is": {"inverted": "HSE06, DD-r²SCAN, HISS and r²SCAN"}, "the_hole's_capture_is": {"inverted": "HSE06, DD-r²SCAN, HISS and r²SCAN"}, "range_of_λ_among_the_hybrids_as_percent_of_its_mean": 31}, "atoms_in_HSE06": {"orbital_that_takes_the_carrier": "By Löwdin's projections at x = 0.5 and one k-point, which can make like atoms differ, it has 42% on Ni1 (mostly d), 22% on Si2 (mostly p) and 6% on S1 (mostly p), and 5% on the half of the atoms that is furthest from the defect.", "bonds_and_near_distances_that_change_most_Å_from_+1_to_0": ["Si3–Ni1 2.429 → 2.274", "Si4–Ni1 2.426 → 2.274", "Si6–Ni1 2.719 → 2.621", "Si5–Ni1 2.717 → 2.620", "Si2–Ni1 2.306 → 2.369", "Si1–S1 2.260 → 2.223"], "columns": "atom | place at x = 0, in Å from the defect's middle | move to x = 1, in Å | moments at x = 0 and 1, in μB", "nearest_atoms": ["Ni1 | -0.78 0.41 -0.79 | 0.14 0.16 0.14 | 0.54 0.00", "S1 | 0.71 0.03 0.72 | 0.12 0.05 0.12 | 0.05 0.00", "Si1 | 1.56 -1.89 1.56 | 0.01 0.01 0.01 | 0.01 0.00", "Si2 | -1.34 -1.75 -1.34 | 0.03 0.16 0.03 | 0.15 0.00", "Si3 | -1.31 0.96 1.52 | 0.04 -0.01 -0.01 | -0.01 0.00", "Si4 | 1.52 0.96 -1.31 | -0.01 -0.01 0.04 | -0.01 0.00", "Si5 | 0.00 2.23 -2.65 | -0.04 -0.06 0.01 | 0.00 0.00", "Si6 | -2.65 2.23 0.00 | 0.01 -0.06 -0.04 | 0.00 0.00", "Si7 | -2.72 -0.48 -2.72 | -0.03 -0.03 -0.03 | 0.04 0.00", "Si8 | -4.07 -1.84 -4.07 | -0.03 0.00 -0.03 | 0.04 0.00"]}, "curves_in_HSE06": {"columns": "x | Q in u½Å | the cell's energy in eV above its own minimum, of S_Si–Ni_i(+1) | of S_Si–Ni_i(0). Brackets mark a point that the curve leaves out, as one charge's electrons are changing their state there or before it, and a dash one that wasn't obtained.", "points": ["-3.95 | -10.96 | 2.971 | –", "-3.16 | -8.76 | 1.377 | –", "-2.01 | -5.57 | 0.512 | (1.072)", "-0.86 | -2.38 | 0.113 | 0.610", "0.00 | 0.00 | 0.000 | 0.223", "0.25 | 0.69 | 0.011 | 0.133", "0.50 | 1.39 | 0.048 | 0.063", "0.75 | 2.08 | 0.112 | 0.016", "1.00 | 2.77 | 0.205 | 0.000", "1.74 | 4.82 | 0.661 | 0.169", "2.37 | 6.55 | (1.271) | 0.624", "3.00 | 8.30 | (2.112) | 1.408", "3.67 | 10.16 | – | 2.587"]}, "repeats": {"HSE06_in_64_sites_at_one_k_point": {"level_above_valence_band_eV": 0.42, "distance_u½Å": 2.71, "relaxation_energies_eV": [0.2, 0.23], "barriers_eV": {"electron": "0.2 to 0.5, by where the extension begins", "hole": 0.08}, "sum_of_that_cell's_own_two_relaxation_energies_at_those_structures_eV": {"HSE06 in our DFT code": 0.43, "HSE06 in VASP 6.6.1, at 600 eV": 0.426, "the RPA on HSE06's orbitals, in our DFT code, for which one k-point is rough, above all in a narrow gap": 0.34}}, "HSE06_in_512_sites_at_one_k_point": {"level_above_valence_band_eV": 0.5, "distance_u½Å": 2.84, "relaxation_energies_eV": [0.21, 0.23], "barriers_eV": {"electron": "0.2 to 0.3, by where the extension begins"}, "cross_sections_at_300_K_cm²": {"hole": 4.1e-16}}, "hole's_barrier_in_HSE06_by_a_search_in_all_coordinates_eV": "0.14, by extrapolation"}, "host_crystal": {"primitive_cell_Å": ["0.0000 2.7221 -2.7221", "-2.7221 -2.7221 0.0000", "0.0000 2.7221 2.7221"], "supercell_matrix": [[-3, -6, -3], [-3, 0, 3], [-3, 0, -3]], "nearest_image_Å": 16.3, "means_over_directions_in_HSE06": {"optical_permittivity": 11.22, "static_permittivity": 11.2}, "masses_of_one_band_and_valley_in_HSE06": {"electron": {"density_of_states": 0.32, "harmonic_mean": 0.26}, "hole": {"density_of_states": 0.57, "harmonic_mean": 0.22}}}, "notes_on_the_results": {"notes_with_values_in_HSE06_unless_they_name_another_method": ["This S_Si–Ni_i(+1) lies 0.02 eV above the lowest that was found at that charge. The level between the two charges' lowest states is at 0.53 eV from the valence band's edge.", "In S_Si–Ni_i(+1), S has left its site.", "In S_Si–Ni_i(0), S has left its site.", "In r²SCAN the range of the electron's barrier includes an extension from a point at which two orbitals seem to mix, which tends to be too high."]}, "run_times": ["HSE06 relaxation and search for lower electronic states in our DFT code, 3 runs (217 atoms): 43 to 56 s each on one H200.", "HSE06 in our DFT code: both charges' relaxations, the points of both curves, and the searches for lower electronic states, 3 runs (65 to 513 atoms): 74 to 784 s each on one H200.", "HSE06 relaxation of the perfect supercell, and band edges in the primitive cell, in our DFT code, 2 runs (216 to 512 atoms): 15 to 26 s each on one H200.", "HSE06 electron–phonon couplings with the band edges in our DFT code, 2 runs (217 to 513 atoms): 299 to 1,070 s each on one H200.", "DD-r²SCAN in our DFT code: both charges' relaxations, the points of both curves, and the searches for lower electronic states (217 atoms): 696 s on one H200.", "DD-r²SCAN relaxation of the perfect supercell, and band edges in the primitive cell, in our DFT code (216 atoms): 21 s on one H100.", "HISS in our DFT code: both charges' relaxations, the points of both curves, and the searches for lower electronic states (217 atoms): 414 s on one H200.", "HISS relaxation of the perfect supercell, and band edges in the primitive cell, in our DFT code (216 atoms): 27 s on one H200.", "r²SCAN in our DFT code: both charges' relaxations, the points of both curves, and the searches for lower electronic states (217 atoms): 1,972 s on 32 vCPUs (AMD EPYC).", "r²SCAN relaxation of the perfect supercell, and band edges in the primitive cell, in our DFT code (216 atoms): 62 s on 32 vCPUs (AMD EPYC).", "HSE06 relaxation of the perfect supercell, and band edges in the primitive cell, in our DFT code (64 atoms): 10 s on one H100.", "HSE06 search for the two states' crossing in all coordinates, in our DFT code, 2 runs (217 atoms): 565 to 2,464 s each on one H200.", "two points in the RPA on HSE06's orbitals in our DFT code, in the small cell, 2 runs (65 atoms): 164 to 243 s each on one H200."]}